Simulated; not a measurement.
{"formula": "BiMnBr5", "space_group": "C2/c", "property": "effective masses", "method": {"name": "r²SCAN+U+rVV10 without spin–orbit coupling or phonons, as the bare bands' conductivity masses, averaged over each edge's carriers at 300 K", "program": "The DFT code and BoltzTraP2 26.3.1", "known_error": "We have no test on magnets, whose masses depend strongly on the functional and the U."}, "notes": ["A carrier's mass is the harmonic mean over directions.", "The distance to the next band is the least at one k-point, among the states within 0.1 eV of the edge.", "Spin–orbit coupling on its heavy atoms can change the masses markedly.", "The moments are held in their order, which a real crystal may have lost at 300 K. Another order, even of nearly the same energy, can halve or double a heavy mass.", "These masses can depend strongly on the U, and with the same U two codes differed by a quarter in one of our tests. Real carriers in such a crystal may hop as small polarons, which are left out.", "Coordinates of k are in the reciprocal axes of the conventional cell.", "The remaining notes are on the crystal's structure and ground state.", "In our tests on five chlorides and bromides, the gap in r²SCAN with a U was up to 1.5 eV too narrow.", "With spin–orbit coupling a gap in r²SCAN+U+rVV10 is usually too narrow, so it needn't be nearer the real one than the gap without.", "r²SCAN+U+rVV10 can choose the wrong magnetic order, or give one to a crystal that really has none."], "structure": {"cell": {"a": 10.674, "b": 9.653, "c": 10.85, "beta": 118.59}, "sites": [["Bi", "4c", 0.25, 0.25, 0], ["Mn", "4e", 0, 0.1473, 0.25], ["Br", "4e", 0, 0.6707, 0.25], ["Br", "8f", 0.1109, 0.3246, 0.1588], ["Br", "8f", 0.1744, 0.0376, 0.478]], "relaxed_in": "r²SCAN+U+rVV10 (U = 1.7 eV on Mn)", "starting_structure": "a calculated one from the Alexandria database"}, "values": {"electron_mass_mₑ": 0.35, "electron_masses_by_direction_mₑ": {"along [101]": 0.12, "along [10−1]": 14, "along b": 16}, "electron_density_of_states_mass_mₑ": 3.6, "effective_density_of_conduction_states_at_300_K_per_cm3": 1.7e+20, "conduction_bottom_at": "zone-boundary point k = (0.5, 0.5, −0.5)", "distance_to_the_next_conduction_band_of_its_spin_eV": 0.87, "hole_mass_mₑ": 0.86, "hole_masses_by_direction_mₑ": {"normal to the ab plane": 0.46, "along a": 0.82, "along b": 11}, "hole_density_of_states_mass_mₑ": 1.6, "effective_density_of_valence_states_at_300_K_per_cm3": 5e+19, "valence_top_at": "Γ", "distance_to_the_next_valence_band_of_its_spin_eV": 0.17}, "ground_state": {"method": "r²SCAN+U+rVV10", "program": "dft", "energy_above_hull_meV_per_atom": 99, "magnetic_order": "antiferromagnetic"}, "notes_on_the_results": {"notes": ["The conduction band comes within 0.02 eV of its bottom at Γ too."]}, "run_times": {"this_property": ["r²SCAN+U+rVV10 single point with band energies, 6 runs (14 atoms, 98 k-points, spin-polarised): from 74 s (bands at 42 k-points) to 4.5 min (bands at 272 k-points) on 16 vCPUs (Intel Xeon), summing to 13 min.", "BoltzTraP2, band interpolation and Boltzmann transport (14 atoms, 10 bands, 792 irreducible k-points): 35 s on 4 vCPUs (AMD EPYC).", "Together these used 3.5 vCPU-hours."]}}